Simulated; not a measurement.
{"formula": "La3AuO6", "space_group": "P2/m", "property": "effective masses", "method": {"name": "r²SCAN without spin–orbit coupling or phonons, as the bare bands' conductivity masses, averaged over each edge's carriers at 300 K", "program": "The DFT code and BoltzTraP2 26.3.1", "known_error": "We have no test on the edges of a gap that may lie between d levels, whose masses depend strongly on the functional."}, "notes": ["A carrier's mass is the harmonic mean over directions.", "The distance to the next band is the least at one k-point, among the states within 0.1 eV of the edge.", "Coordinates of k are in the reciprocal axes of the conventional cell.", "The remaining notes are on the crystal's structure and ground state.", "In our tests on compounds of Rh, Ir, Pd, Pt or Au with oxygen or a halogen, the gap in r²SCAN was typically 30 to 50% narrower than HSE06's, which may itself be too wide."], "structure": {"cell": {"a": 3.993, "b": 5.75, "c": 6.978, "beta": 104.17}, "sites": [["La", "1a", 0, 0, 0], ["La", "2n", 0.3859, 0.5, 0.726], ["Au", "1c", 0, 0, 0.5], ["O", "2j", 0.5, 0.2536, 0], ["O", "4o", 0.1378, 0.2494, 0.3335]], "relaxed_in": "r²SCAN", "starting_structure": "a calculated one, made by putting other elements into a structure from the Materials Project or the Crystallography Open Database and relaxing it with the learned potential PET-OMat"}, "values": {"electron_mass_mₑ": 1.4, "electron_masses_by_direction_mₑ": {"along b": 0.73, "at 21° from [10−1]": 1.7, "at 10° from [101]": 4.5}, "electron_density_of_states_mass_mₑ": 1.7, "effective_density_of_conduction_states_at_300_K_per_cm3": 5.6e+19, "conduction_bottom_at": "zone-boundary point k = (0, 0.5, 0.5)", "distance_to_the_next_conduction_band_eV": 2.42, "hole_mass_mₑ": 2.0, "hole_masses_by_direction_mₑ": {"at 3° from c": 1.2, "along b": 1.6, "at 3° from the normal to the bc plane": 13}, "hole_density_of_states_mass_mₑ": 4.1, "effective_density_of_valence_states_at_300_K_per_cm3": 2.1e+20, "valence_top_at": "zone-boundary point k = (0.5, 0.5, −0.5)", "distance_to_the_next_valence_band_eV": 0.15}, "ground_state": {"method": "r²SCAN", "program": "dft", "energy_above_hull_meV_per_atom": 0, "magnetic_order": "none"}, "notes_on_the_results": {"notes": ["The valence band comes within 0.02 eV of its top at the zone-boundary point k = (0, 0.5, 0.5) too.", "The remaining notes are on the crystal's structure and ground state.", "The crystal's relaxation began in space group P-1 with 10 atoms in the primitive cell, and ended within 0.03 Å of the higher symmetry of space group P2/m."]}, "run_times": {"this_property": ["r²SCAN single point with band energies, 5 runs (10 atoms, 60 k-points): from 9 s (bands at 320 k-points) to 11 s (bands at 294 k-points) on 16 vCPUs (AMD EPYC), summing to 50 s.", "BoltzTraP2, band interpolation and Boltzmann transport (10 atoms, 4 bands, 701 irreducible k-points): 16 s on 4 vCPUs (AMD EPYC).", "Together these used 14 vCPU-minutes."]}}